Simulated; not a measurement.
{"formula": "Y2CuInS4", "space_group": "Cmcm", "property": "Bader charges", "method": {"name": "r²SCAN, with Bader's analysis of the density", "program": "our DFT code", "known_error": "In our tests on over 100 crystals, our DFT code's and VASP's mean charges of an element differed by 0.01 e in the median, and by about 0.3 e at most, in perchlorates, where our DFT code's match a calculation with all the electrons."}, "notes": ["Sites are numbered by element in the order of the structure's list, and are given only where an element's atoms differ by 0.05 e or more.", "A Bader charge is not an oxidation state: in a salt it's usually smaller, and in an alloy it also counts how the atoms share the space.", "Our own script averages the atoms' charges, and gives any maximum of the density on a bond between two like atoms of a non-metal or metalloid to those atoms.", "The remaining notes are on the crystal's structure and ground state.", "r²SCAN puts Cu's and Ag's filled d levels too high, so such a compound's gap is typically 0.6 to 1.1 eV too narrow, and can close."], "structure": {"cell": {"a": 3.938, "b": 13.496, "c": 13.704}, "sites": [["Y", "8f", 0, 0.3655, 0.0621], ["Cu", "4c", 0, 0.8344, 0.25], ["In", "4c", 0, 0.1043, 0.25], ["S", "4a", 0, 0, 0], ["S", "4c", 0, 0.4297, 0.25], ["S", "8f", 0, 0.2631, 0.6112]], "relaxed_in": "r²SCAN", "starting_structure": "a calculated one from the Alexandria database"}, "values": {"mean_charges_e": {"Y": 2.01, "Cu": 0.45, "In": 0.73, "S": -1.3}, "charges_of_unlike_sites_e": {"S1": -1.41, "S2": -1.2, "S3": -1.3}, "mean_basin_volumes_Å3": {"Y": 14.5, "Cu": 13.2, "In": 26.7, "S": 28.3}}, "ground_state": {"method": "r²SCAN", "program": "our DFT code", "energy_above_hull_meV_per_atom": 50, "magnetic_order": "none"}, "run_times": {"this_property": ["Our DFT code, r²SCAN single point with Bader charges (16 atoms, 180 k-points): 12 s on 16 vCPUs (AMD EPYC)."]}}